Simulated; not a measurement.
{"formula": "CsErZnTe3", "space_group": "Cmcm", "property": "an insulator's quasiparticle gap, as photoemission measures it", "method": {"name": "G₀W₀, starting from the crystal as relaxed in r²SCAN+rVV10", "program": "dft", "settings": {"start": "PBE"}, "as_run": ["G₀W₀ from PBE, by the DFT code, on the structure that r²SCAN+rVV10 relaxed in the DFT code, with the screening's full dependence on frequency and without spin–orbit coupling or phonons."], "by_quantity": ["band gap, least direct gap: G₀W₀ from PBE"], "in_general": "One step of many-body perturbation theory corrects a starting functional's band edges for screened exchange and correlation. Excitons, phonons and spin–orbit coupling, which usually lower absorption edges, are left out. Started from r²SCAN it averaged 0.1 eV above 24 simple solids' measured gaps, and started from HSE06 0.3, scattering by 0.2. From r²SCAN, shallow filled d levels left gaps too narrow, by 1.4 eV in CuCl and 0.5 in ZnO, probably partly because our basis is incomplete. The DFT code calculates the quasiparticle levels. Our own scripts extrapolate them in plane waves and k-points, interpolate the corrections onto the crystal's denser bands, and for heavy atoms may estimate spin–orbit coupling from its effect in r²SCAN.", "caveats": ["One step of GW depends on its start. From PBE it usually leaves gaps too narrow, most with shallow filled d levels, or where it more than doubles PBE's gap.", "Our PAW files hold the 4f electrons of Er in the core, as those of a trivalent ion, so its 4f moments and levels are left out unless a method treats that shell by name."]}, "notes": ["G₀W₀ from PBE, by the DFT code, on the structure that r²SCAN+rVV10 relaxed in the DFT code, with the screening's full dependence on frequency and without spin–orbit coupling or phonons."], "values": {"band_gap_by_G₀W₀_from_PBE_in_eV": 2.49, "least_direct_gap_by_G₀W₀_from_PBE_in_eV": 2.49, "excess_of_the_least_direct_gap_over_the_band_gap_by_G₀W₀_from_PBE_in_eV": 0}, "structure": {"cell": {"a": 4.353, "b": 16.746, "c": 11.537}, "sites": [["Cs", "4c", 0, 0.2552, 0.25], ["Er", "4a", 0, 0, 0], ["Zn", "4c", 0, 0.5402, 0.25], ["Te", "4c", 0, 0.942, 0.25], ["Te", "8f", 0, 0.3779, 0.5555]], "relaxed_in": "r²SCAN+rVV10", "starting_structure": "a measured one from the Crystallography Open Database"}, "notes_on_the_results": {"notes": ["Band gap by G₀W₀: 2.49 eV, direct, at Γ. Other k-points, in another valley or along a flat band, lie so near an edge in energy that whether the gap is direct is too close to tell. Taken at face value, the conduction band is 0.03 eV higher at the zone-boundary point k = (0, 1, 0) than at Γ. Here k is in the reciprocal axes of the conventional cell.", "In PBE, G₀W₀'s two edge states lie 1.36 eV apart. With bare exact exchange in place of PBE's exchange and correlation they would lie 7.3 eV apart, so screening takes back 4.8 eV. The quasiparticles' weights Z are 0.77 at the top and 0.78 at the bottom.", "Convergence: 20 k-points, with the screening and the empty bands cut off at 100 eV, give an unconverged 2.33 eV. Extrapolating the mesh, from 10 and 20 points, changes that by +0.02 eV. Extrapolating the basis, by runs with harder PAW files and cutoffs of up to 260 eV on a coarser mesh, and by a remainder that is fitted to higher cutoffs in small cells, changes it by +0.14 eV. The numerical error is about ±0.06 eV, mostly from the basis.", "The 4f electrons of Er are held in the core, so this is the gap between the other bands, and any 4f level inside it is missed. There is no harder PAW file with that core, so every run has the usual one for Er. Spin–orbit coupling on Te can narrow the gap by tenths of an eV or more where its p or d states form a band edge, above all a degenerate one."], "on_the_method": {"caveats": ["The numerical error is about ±0.06 eV, mostly from the basis."], "uncertainty_of_the_calculation": {"band gap": "0.06 eV"}}}, "run_times": {"this_calculation": ["G₀W₀@PBE quasiparticle energies with their ground state, 3 runs (12 atoms): from 2.7 min (4 k-points, 1,035 bands, 100 eV screening cutoff) to 11 min (10 k-points, 1,035 bands, 100 eV screening cutoff) on 4 vCPUs (AMD EPYC), summing to 22 min.", "G₀W₀@PBE quasiparticle energies with their ground state, 2 runs (12 atoms): 6.0 min (4 k-points, 2,112 bands, 165 eV screening cutoff) and 7.3 min (20 k-points, 1,035 bands, 100 eV screening cutoff) on 16 vCPUs (AMD EPYC).", "G₀W₀@PBE quasiparticle energies with their ground state (12 atoms, 4 k-points, 4,091 bands, 260 eV screening cutoff): 14 min on 60 vCPUs (AMD EPYC).", "r²SCAN+rVV10 single point with band energies (12 atoms, 24 k-points, bands at 8 k-points): 10 s on 4 vCPUs (AMD EPYC).", "Together these used 19 vCPU-hours."]}}